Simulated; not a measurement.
{"subject": "Diffusion of one Bi adatom on bare tetragonal W₂N(001), of the β-Mo₂N type", "series": ["Adatoms on bare tetragonal W₂N(001), of the β-Mo₂N type, in which the adatom changes", "Bi adatoms on bare faces of compounds and semiconductors, in which the substrate changes"], "substrate": "The cell has W₆₄N₃₂ and one adatom, in 12.10 × 12.10 Å at 90°, and is 21.8 Å high. The slab was cut from the bulk crystal, with 4 atomic layers. The lowest 2 are held at the bulk's places. The best arrangements from annealing with the learned potential PET-MAD-S were at most 0.01 eV lower in DFT. Its lattice constants are r²SCAN+rVV10's. This ordered crystal is a model of the cubic phase, whose N atoms are disordered. So a structure in which the slab's atoms have moved far can count some of that gain as binding. The clean slab was relaxed in each semilocal method, also from one random shake, which found nothing lower by over 0.02 eV.", "method": {"rev-vdW-DF2": "Plane-wave PAW in the DFT code, with a cutoff of 510 eV (the middle of a smooth one), 3 × 3 k-points centred on Γ, Gaussian smearing of 0.15 eV extrapolated to zero, and a dipole correction. Sites and saddles were run without spin, unless a test of each found a lower magnetic state. Each site and saddle is converged to 0.03 eV/Å on DFT's own forces, and each saddle's DFT curvature along its path is negative or nearly zero, unless a doubt says otherwise. Forces had an SCF tolerance of 1e-6 eV an atom, which is looser than the default. Each energy had the default, and the program's search for lower electronic states. In a magnetic slab that search keeps the order of the slab's moments.", "r²SCAN+rVV10": "Converged in the same way in the same cell, with a cutoff of 510 eV. Its points began at rev-vdW-DF2's, and it had no search of its own for other sites or paths.", "RPBE": "Converged in the same way in the same cell, with a cutoff of 510 eV. Its points began at rev-vdW-DF2's, and it had no search of its own for other sites or paths.", "search": "The learned potential PET-MAD-S v1.6.0 and then PET-OMAD-S v1.0.0, corrected to this case's 24 rev-vdW-DF2 points, proposed the structures. From 9 unlike places it found 2 sites and traced 1 path between sites. Exchange with the surface's atoms isn't covered. Every energy here is DFT's, but which sites a saddle joins, and the stability of each point in other directions, rest on that corrected potential.", "left_out": "The energies have no zero-point or thermal part, and no spin–orbit coupling. The cell is neutral, and the surface has no defects but those named."}, "known_errors": ["Against 87 measured barriers on flat faces, mostly of metals, r²SCAN+rVV10's median error is 26% (0.08 eV), more often too high than too low, which misses our mark of 20%. Between cases that share an adatom or a substrate and differ by over 0.1 eV, it has the right order in 169 of 186 pairs, with a mean error of 47% of the mean difference. The measurements have errors too, and those of different laboratories sometimes differ severalfold. Only 9 of them aren't on metals (Ge(001), Si(001), TiO2(110), graphene), and there the median error is 31% (0.09 eV), or 26% in PBEsol.", "Against 26 measured adsorption energies of metal atoms, nearly all on metals, r²SCAN+rVV10's median error is 26% (0.53 eV; always guessing the measured median gives 15%), and it binds too strongly in 21. That misses our mark of 10%.", "A harder search from other starts, begun on another potential, was made for 19 random cases of this sort (4 slower ones, on the less symmetric faces above all, had not ended, and may do worse). It changed 1 of 18 barriers by over 0.03 eV (+0.12 eV), and 3 more had a value in only one of the searches. Rearranged structures are only met by chance, and it met one over 0.1 eV below the usual search's lowest in 4 of those cases. In one its lowest site was 0.1 eV (3%) lower.", "Thicker or wider slabs of this sort weren't tried with an adatom."], "meanings": "An adsorption energy is from the clean slab and the free atom, and is negative where the atom binds. A barrier for hopping is the highest saddle on the lowest route that was found from the adatom's lowest site to a copy of it, less that site's energy. A structure counts as rearranged, and not as a site, if an atom of the slab has left its place, or if the adatom lies over 2 Å below where it would touch the slab from above (by covalent radii).", "doubts": ["Some of these results are doubtful; see the notes after them."], "energies_eV": {"barrier for hopping, in the easiest direction": {"rev-vdW-DF2": 1.504, "r²SCAN+rVV10": 1.576, "RPBE": 1.436}, "adsorption energy": {"rev-vdW-DF2": -4.6, "r²SCAN+rVV10": -4.582, "RPBE": -3.765}}, "agreement_between_methods": ["The barrier for hopping spans 0.140 eV among these 3 methods, or 9% of their mean size.", "The adsorption energy spans 0.835 eV among these 3 methods, or 19% of their mean size.", "They agree on the sign of each energy that more than one of them gives."], "rates_per_second": {"about": "At 25, 100, 250 and 400 °C, for crossing one copy of that saddle from the site that its barrier counts from, by transition-state theory with no tunnelling or recrossing. Every method takes rev-vdW-DF2's prefactors, which treat the adatom alone, on a held slab, as a quantum harmonic oscillator. The prefactors haven't been checked against measurements, and an error of 0.1 eV in a barrier changes a rate 49-fold at 25 °C and 5.6-fold at 400 °C.", "hopping, in the easiest direction": {"prefactor": "2.8e12, 2.8e12, 2.8e12, 2.8e12 (from vibrations of 1.7, 2.2 and 3.1 THz at the site, and 1.3 and 3.1 THz across the saddle)", "rev-vdW-DF2": "1.1e-13, 1.4e-8, 9.0e-3, 1.5e1", "r²SCAN+rVV10": "6.4e-15, 1.4e-9, 1.8e-3, 4.4e0", "RPBE": "1.5e-12, 1.1e-7, 4.1e-2, 4.9e1", "fastest_over_slowest": "2.3e2, 78, 22, 11"}}, "routes_in_rev-vdW-DF2": {"barrier for hopping, in the easiest direction": "Routes of this height span the whole plane. On the corrected potential one of them has 2 moves, of 3.0 and 3.0 Å, and advances by (3.0, 3.0) Å."}, "sites_and_saddles_in_rev-vdW-DF2": {"lowest site": {"nearest_neighbours_A": "2 W at 2.94, 2 W at 3.03", "height_over_the_clean_slab's_outermost_atom_A": 1.85, "most_displaced_atom_of_the_slab": "N, by 0.08 Å", "adatom's_Bader_charge_e": -0.23, "adatom's_Hirshfeld_moment_muB": 0.0, "change_in_the_work_function_eV": 0.13, "atoms_around_the_adatom_A": "Bi 0.00 0.00 0.00; W 1.47 -1.47 -2.08; W -1.47 1.47 -2.08; W -1.49 -1.49 -2.18; W 1.49 1.49 -2.18; N 0.00 -3.08 -1.91; N 3.08 0.00 -1.91; N -3.08 0.00 -1.91; N 0.00 3.08 -1.91; W 0.00 0.00 -3.89"}, "saddle of the hop": {"energy_over_the_lowest_site_eV": 1.504, "nearest_neighbours_A": "1 N at 2.74, 1 W at 2.90, 1 W at 2.98", "height_over_the_clean_slab's_outermost_atom_A": 2.17, "most_displaced_atom_of_the_slab": "N, by 0.39 Å", "adatom's_Bader_charge_e": -0.08, "adatom's_Hirshfeld_moment_muB": 0.0, "change_in_the_work_function_eV": 0.11, "adatom's_rough_share_of_the_motion_along_the_path": 0.96, "atoms_around_the_adatom_A": "Bi 0.00 0.00 0.00; N -0.01 -0.99 -2.56; W 1.55 0.62 -2.36; W -1.49 0.52 -2.53; W 1.45 -2.46 -2.52; W -1.58 -2.53 -2.41"}, "other site 1": {"energy_over_the_lowest_site_eV": 1.336, "nearest_neighbours_A": "1 N at 2.55, 2 W at 3.16, 2 W at 3.20", "height_over_the_clean_slab's_outermost_atom_A": 2.06, "most_displaced_atom_of_the_slab": "N, by 0.49 Å", "adatom's_Bader_charge_e": -0.06, "adatom's_Hirshfeld_moment_muB": 0.0, "change_in_the_work_function_eV": 0.02, "atoms_around_the_adatom_A": "Bi 0.00 0.00 0.00; N 0.00 0.00 -2.55; W -1.55 -1.55 -2.27; W 1.56 1.55 -2.27; W -1.48 1.48 -2.43; W 1.48 -1.48 -2.43"}}, "clean_surface": {"work_function_eV": {"rev-vdW-DF2": 4.22, "r²SCAN+rVV10": 3.87, "RPBE": 3.7}, "top_layer's_d_band_centre_from_the_Fermi_level_eV": {"rev-vdW-DF2": {"W": -0.22}}, "largest_Hirshfeld_moment_of_an_atom_muB": {"rev-vdW-DF2": 0.0, "r²SCAN+rVV10": 0.42, "RPBE": 0.0}}, "free_atom": {"moment_muB": {"rev-vdW-DF2": 3.0, "r²SCAN+rVV10": 3.0, "RPBE": 3.0}}, "notes_on_the_results": {"doubts": ["The clean slab is magnetic in r²SCAN+rVV10 (up to 0.42 μB on an atom), but not in rev-vdW-DF2 and RPBE. That magnetism may be an error of the functional, which its values then carry."]}, "run_times": ["r²SCAN+rVV10 relaxation of a clean slab (96 atoms): 4,241 s on 16 vCPUs (AMD EPYC).", "rev-vdW-DF2 relaxation of a clean slab, 2 runs (96 atoms): 83 to 609 s each on 16 vCPUs (AMD EPYC).", "search for sites and paths on the learned potential PET-MAD-S v1.6.0 (97 atoms): 114 s on 8 vCPUs (Intel Xeon).", "rev-vdW-DF2 single points that steer the search in the DFT code, 4 runs (97 atoms): 90 to 541 s each on 16 vCPUs (AMD EPYC, Intel Xeon).", "search for sites and paths on the learned potential PET-OMAD-S v1.0.0, corrected to the DFT points so far, 3 runs (97 atoms): 88 to 198 s each on 8 vCPUs (AMD EPYC, Intel Xeon).", "rev-vdW-DF2 points that settle a minimum, and its search for lower states, in the DFT code, 2 runs (97 atoms): 1,384 to 2,064 s each on 16 vCPUs (Intel Xeon).", "rev-vdW-DF2 points that settle a saddle, and its search for lower states, in the DFT code (97 atoms): 1,850 s on 16 vCPUs (Intel Xeon).", "rev-vdW-DF2 single point of a clean slab, with the search for lower states, in the DFT code (96 atoms): 494 s on 16 vCPUs (AMD EPYC).", "rev-vdW-DF2 states of a free atom in the DFT code (1 atoms): 38 s on 8 vCPUs (AMD EPYC).", "rev-vdW-DF2 single points for the adatom's vibrations in the DFT code, 2 runs (97 atoms): 356 to 583 s each on 16 vCPUs (AMD EPYC, AMD EPYC 9755).", "r²SCAN+rVV10 single point of a clean slab, with the search for lower states, in the DFT code (96 atoms): 2,862 s on 16 vCPUs (AMD EPYC).", "r²SCAN+rVV10 states of a free atom in the DFT code (1 atoms): 66 s on 8 vCPUs (AMD EPYC).", "r²SCAN+rVV10 points that settle a minimum, and its search for lower states, in the DFT code (97 atoms): 1,618 s on 32 vCPUs (AMD EPYC).", "r²SCAN+rVV10 points that settle a saddle, and its search for lower states, in the DFT code (97 atoms): 3,007 s on 32 vCPUs (AMD EPYC).", "RPBE relaxation of a clean slab, 2 runs (96 atoms): 103 to 472 s each on 16 vCPUs (AMD EPYC).", "RPBE single point of a clean slab, with the search for lower states, in the DFT code (96 atoms): 574 s on 16 vCPUs (AMD EPYC).", "RPBE states of a free atom in the DFT code (1 atoms): 24 s on 8 vCPUs (AMD EPYC).", "RPBE points that settle a minimum, and its search for lower states, in the DFT code (97 atoms): 925 s on 16 vCPUs (Intel Xeon).", "RPBE points that settle a saddle, and its search for lower states, in the DFT code (97 atoms): 2,157 s on 16 vCPUs (Intel Xeon)."]}